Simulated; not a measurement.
{"formula": "CrTaO4", "space_group": "P2_1/c", "property": "relaxed structure and formation energy", "method": {"name": "r²SCAN+U (U = 1 eV on Cr)", "program": "dft", "known_error": "On oxides and halides with a U in our tests, it missed measured formation enthalpies by 0.03 eV per atom and volumes by 1% on average. Its competing phases and elements may have used any of our builds. Put on one zero, their energies agreed within 0.13 meV per atom in nine of ten, but about one magnetic run in fifty ended in another state."}, "notes": ["A learned potential took the relaxation's first steps, and DFT finished it. No distortion of lower symmetry was looked for, except any that an order of spins or orbitals brings, so the crystal may be unstable against one.", "The values with spin–orbit coupling rest on a further run, with no atom moved and the spins started along c. All the others leave it out.", "The hull is built from a list of measured and predicted phases of these elements, in the same method. Most of those were relaxed by a learned potential and then loosely by DFT, which in a few left the potential's cell as it was.", "The energies of the metals with a U, and of O₂, F₂ and Cl₂, each have a shift that is fitted to measured formation enthalpies.", "A label such as O1 counts that element's sites, in the structure's order.", "The formation energy is relative to Cr's fitted energy, bcc Ta and O₂'s fitted energy.", "Its gap is called direct or indirect in the zone of the magnetic cell, which is twice as large as the crystal's primitive cell and folds its bands.", "In our tests on oxides, the gap in r²SCAN with a U missed measured ones by 0.5 eV on average, and was about as often too wide as too narrow.", "r²SCAN+U can choose the wrong magnetic order, or give one to a crystal that really has none."], "structure": {"cell": {"a": 5.535, "b": 4.677, "c": 5.561, "beta": 114.28}, "sites": [["Cr", "2a", 0, 0, 0], ["Ta", "2d", 0.5, 0, 0.5], ["O", "4e", 0.1574, 0.1951, 0.3551], ["O", "4e", 0.3509, 0.6952, 0.6539]], "relaxed_in": "r²SCAN+U (U = 1 eV on Cr)", "before_relaxation": {"source": "a calculated one from the Alexandria database", "space_group": "P2_1/c", "cell": {"a": 5.614, "b": 4.739, "c": 5.631, "beta": 114.29}, "sites": [["Cr", "2a", 0, 0, 0], ["Ta", "2d", 0.5, 0, 0.5], ["O", "4e", 0.1595, 0.1934, 0.3568], ["O", "4e", 0.3528, 0.6962, 0.6562]]}}, "values": {"formation_energy_eV_per_atom": -2.862, "energy_above_hull_meV_per_atom": 13, "band_gap_eV": 2.18, "gap_is_direct": false, "least_direct_gap_eV": 2.24, "density_g_per_cm3": 7.51, "volume_Å3_per_atom": 10.94, "magnetic_order": "antiferromagnetic", "kind_of_order_is_decided_in_this_method": true, "net_moment_μB_per_formula_unit": 0.0, "formation_energy_with_spin_orbit_eV_per_atom": -2.859, "band_gap_with_spin_orbit_eV": 2.16, "dimensions_of_bonding": 3, "is_polar": false, "nearest_neighbours_Å": {"Ta–O": 1.95, "Cr–O": 1.99}, "neighbours": {"Cr": "6 O (2 at 1.99, 2 at 2.00 and 2 at 2.02 Å) [CrO₆ octahedron, angles 80 to 100°]", "Ta": "6 O (2 at 1.95, 2 at 1.98 and 2 at 2.01 Å) [TaO₆ octahedron, angles 82 to 98°]", "O1": "1 Ta at 1.95 Å and 2 Cr at 2.00 and 2.02 Å", "O2": "2 Ta at 1.98 and 2.01 Å and 1 Cr at 1.99 Å"}, "shortest_distances_of_other_pairs_Å": {"Cr–Ta": 3.01, "Cr–Cr": 3.63, "Ta–Ta": 3.63}, "lowest_mixture_of_other_formulas": [{"formula": "Ta2O5", "space_group": "C2/c", "share_of_atoms": 0.583, "formation_energy_eV_per_atom": -3.196, "structure_is_by_analogy": true}, {"formula": "Cr2O3", "space_group": "R-3c", "share_of_atoms": 0.417, "formation_energy_eV_per_atom": -2.375, "structure_is_from": "the Materials Project"}], "energy_above_that_mixture_meV_per_atom": -8}, "measured": ["Measured on CrTaO4 (alloy, P42/mnm): band gap 2.82 eV (UV-vis diffuse reflectance)."], "notes_on_the_results": {"notes": ["Through its 6 O, Cr shares edges with 2 Ta, and corners with 4 Cr (Cr–O–Cr 129°) and 4 Ta. Through its 6 O, Ta shares edges with 2 Cr, and corners with 4 Cr and 4 Ta (Ta–O–Ta 132°).", "The crystal lies 13 meV per atom above another structure of this formula, one from the Materials Project in space group I4_1md. That structure has a formation energy of −2.875 eV per atom and 10.9 Å³ per atom, and is listed with 12 atoms in its primitive cell. On its own mesh of k-points, that structure's gap is 2.4 eV in r²SCAN+U (a full calculation may find another magnetic order, and a gap that differs by about 1 eV).", "Occupations of the d shells' natural orbitals, out of 1 for each spin, with U = 1 eV on Cr: Cr, majority 0.98 × 2, 0.97, 0.31, 0.29 and minority 0.23, 0.22, 0.09, 0.08, 0.07."]}, "run_times": {"relaxation_and_ground_state": ["The learned potential PET-OMat, first guess at the structure, which DFT may not use (12 atoms): 10 s on 4 vCPUs (AMD EPYC).", "r²SCAN+U single point, 10 runs: from 9 s (12 atoms, 64 k-points, spin-polarised) to 27 s (24 atoms, 32 k-points, spin-polarised, light settings) on 4 vCPUs (AMD EPYC), summing to 3.1 min.", "r²SCAN+U single point, 5 runs (spin-polarised): from 6 s (24 atoms, 32 k-points, light settings) to 17 s (24 atoms, 144 k-points) on 16 vCPUs (AMD EPYC), summing to 46 s.", "r²SCAN+U relaxation (12 atoms, 64 k-points, spin-polarised, 6 steps): 15 s on 16 vCPUs (AMD EPYC).", "r²SCAN+U single point with band energies, 3 runs (24 atoms, spin-polarised): from 10 s (24 k-points, bands at 15 k-points) to 35 s (144 k-points, bands at 65 k-points) on 16 vCPUs (AMD EPYC), summing to 70 s.", "r²SCAN+U+SOC single point with band energies (24 atoms, 24 k-points, bands at 15 k-points): 27 s on 16 vCPUs (AMD EPYC).", "Together these used 55 vCPU-minutes."]}}